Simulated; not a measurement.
{"formula": "CrSnSbO6", "space_group": "P-31c", "property": "Mössbauer parameters", "of": {"nucleus": "119Sn"}, "method": {"name": "r²SCAN", "program": "dft", "known_error": "In our tests its isomer shifts missed 27 measured ones by 0.12 mm/s on average, and its splittings were typically a quarter off, and too large for tin(II)."}, "notes": ["The parameters are for atoms at rest. Velocities are for the γ ray of 23.87 keV. They are calculated without the U, on the structure and in the magnetic order that r²SCAN+U gave. The splitting has the sign of eQVzz, for the excited level's tabulated quadrupole moment Q of −132 mb (Stone, IAEA, INDC(NDS)-0833, 2021).", "The hyperfine field rests on the calculated magnetic order, leaves out its orbital and dipolar parts, and isn't given as a value. At Sb in Pd₂MnSb it was 15% too large (Phys. Rev. C 13, OSTI 7362589).", "The isomer shift is against CaSnO₃ or SnO₂, from the density at the nucleus by a straight line that is fitted to the measured shifts of 27 sites. How well it ranks similar crystals hasn't been tested.", "Spin–orbit coupling is left out, which can move the gradients at and beside Sn and Sb. In our tests it moved some heavy elements' by next to nothing, and Bi's in Bi₂Se₃ by over half.", "The gradients are those of the magnetic state, whose order, uneven filling of the orbitals or slight distortion can give a site a gradient or an asymmetry that the structure's symmetry forbids.", "The remaining notes are on the crystal's structure and ground state.", "In our tests on oxides, the gap in r²SCAN with a U missed measured ones by 0.5 eV on average, and was about as often too wide as too narrow.", "r²SCAN+U can choose the wrong magnetic order, or give one to a crystal that really has none."], "structure": {"cell": {"a": 5.083, "c": 8.888}, "sites": [["Cr", "2c", "1/3", "2/3", 0.25], ["Sn", "2b", 0, 0, 0], ["Sb", "2d", "2/3", "1/3", 0.25], ["O", "12i", 0, 0.3425, 0.6302]], "relaxed_in": "r²SCAN+U (U = 1 eV on Cr)", "starting_structure": "a calculated one from the Alexandria database"}, "values": {"sites": {"Sn": {"isomer_shift_mm_per_s": 0.04, "quadrupole_splitting_mm_per_s": 0.06, "Vzz_1e21_V_per_m2": -0.71, "asymmetry": 0.0, "Vzz_axis": "along c", "contact_hyperfine_field_T": null}}}, "ground_state": {"method": "r²SCAN+U", "program": "dft", "energy_above_hull_meV_per_atom": 56, "magnetic_order": "antiferromagnetic"}, "notes_on_the_results": {"notes": ["At Sn the calculation gives a contact hyperfine field of zero.", "By Löwdin's projections, Sn's valence shell holds 0.83 s and 1.42 p electrons, of which the p orbital along the axis of Vzz holds 0.48 electrons, and the two across it 0.47 each on average. These counts move charge from anions to cations, so they compare only between sites with like neighbours, and to about 0.03 electron. In our tests an imbalance of under 0.2 electron followed the gradient poorly. In a few test crystals an s electron was worth about +3.6 mm/s of shift, and a p electron −0.4.", "The remaining notes are on the crystal's structure and ground state.", "The crystal lies 56 meV per atom above another structure of this formula, one from the Materials Project in space group P4_2nm."]}, "run_times": {"this_property": ["r²SCAN single point, 2 runs (36 atoms, spin-polarised): 22 s (90 k-points) and 24 s (24 k-points) on 16 vCPUs.", "r²SCAN single point with electric field gradients (36 atoms, 90 k-points, spin-polarised): 53 s on 16 vCPUs (Intel Xeon).", "r²SCAN single point (36 atoms, 90 k-points, spin-polarised): 61 s on 16 vCPUs (Intel Xeon).", "Together these used 43 vCPU-minutes."]}}